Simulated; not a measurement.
{"formula": "TiCu3", "space_group": "Pmmn", "property": "relaxed structure and formation energy", "method": {"name": "r²SCAN", "program": "dft", "known_error": "On alloys and other crystals with few anions or none in our tests, it missed measured formation enthalpies by 0.05 eV per atom and volumes by 1.5% on average."}, "notes": ["A learned potential took the relaxation's first steps, and DFT finished it. No distortion of lower symmetry was looked for, except any that an order of spins or orbitals brings, so the crystal may be unstable against one.", "The hull is built from a list of measured and predicted phases of these elements, in the same method. Most of those were relaxed by a learned potential and then loosely by DFT, which in a few left the potential's cell as it was.", "In our tests the cohesive energies of 22 transition metals missed by 0.4 eV per atom on average, and a compound carries its elements' errors in proportion.", "The states at the Fermi level are averaged over about 0.1 eV.", "A label such as Cu1 counts that element's sites, in the structure's order.", "The formation energy is relative to ω-Ti (lower in r²SCAN than its usual form) and fcc Cu.", "Our list of phases has no other structure of this formula, so none was compared."], "structure": {"origin_choice": 2, "cell": {"a": 4.273, "b": 5.374, "c": 4.389}, "sites": [["Ti", "2a", 0.25, 0.25, 0.1598], ["Cu", "2b", 0.25, 0.75, 0.182], ["Cu", "4e", 0.25, 0.5035, 0.6667]], "relaxed_in": "r²SCAN", "before_relaxation": {"source": "a calculated one from the Materials Project", "space_group": "Pmmn", "origin_choice": 2, "cell": {"a": 4.278, "b": 5.378, "c": 4.379}, "sites": [["Ti", "2a", 0.25, 0.25, 0.1604], ["Cu", "2b", 0.25, 0.75, 0.1818], ["Cu", "4e", 0.25, 0.5031, 0.6674]]}}, "values": {"formation_energy_eV_per_atom": -0.099, "energy_above_hull_meV_per_atom": 7, "cohesive_energy_eV_per_atom": 4.19, "band_gap_eV": 0.0, "states_at_fermi_level_per_eV_per_atom": 0.64, "unenhanced_sommerfeld_coefficient_mJ_per_K2_per_mol_of_atoms": 1.52, "density_g_per_cm3": 7.86, "volume_Å3_per_atom": 12.6, "magnetic_order": "none", "dimensions_of_bonding": 3, "is_polar": false, "nearest_neighbours_Å": {"Cu–Cu": 2.51, "Ti–Cu": 2.56}, "neighbours": {"Ti": "12 Cu at 2.56 to 2.69 Å [anticuboctahedron]", "Cu1": "8 Cu (2 at 2.51 and 6 at 2.62 Å) and 4 Ti (2 at 2.61 and 2 at 2.69 Å) [anticuboctahedron]", "Cu2": "8 Cu at 2.51 to 2.73 Å and 4 Ti (1 at 2.56, 1 at 2.61 and 2 at 2.63 Å) [anticuboctahedron]"}, "shortest_distances_of_other_pairs_Å": {"Ti–Ti": 3.71}, "lowest_mixture_of_other_formulas": [{"formula": "TiCu4", "space_group": "Pnma", "share_of_atoms": 0.625, "formation_energy_eV_per_atom": -0.091, "structure_is_from": "the Materials Project"}, {"formula": "TiCu2", "space_group": "Cmcm", "share_of_atoms": 0.375, "formation_energy_eV_per_atom": -0.129, "structure_is_from": "the Materials Project"}], "energy_above_that_mixture_meV_per_atom": 7}, "notes_on_the_results": {"notes": ["The relaxed crystal is itself among the listed phases, one from the Materials Project, and the Materials Project or the COD lists a sample in its space group.", "No lower state came from starting with parallel or opposed spins."]}, "run_times": {"relaxation_and_ground_state": ["r²SCAN single point, 9 runs (8 atoms): from 9 s (336 k-points, light settings) to 1.8 min (336 k-points, spin-polarised, light settings) on 4 vCPUs, summing to 5.6 min.", "r²SCAN single point, 4 runs (16 atoms, spin-polarised, light settings): from 30 s (168 k-points) to 98 s (192 k-points) on 16 vCPUs, summing to 4.0 min.", "r²SCAN relaxation (8 atoms, 360 k-points, 6 steps): 30 s on 16 vCPUs (AMD EPYC).", "r²SCAN single point with band energies (8 atoms, 480 k-points, bands at 360 k-points): 14 s on 16 vCPUs (Intel Xeon).", "Together these used 98 vCPU-minutes."]}}